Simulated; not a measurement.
{"formula": "TlNiF6", "space_group": "P-1", "property": "band gap", "method": {"name": "HSE06, without phonons or spin–orbit coupling, but for the values that name the coupling", "program": "dft", "known_error": "In our tests on 44 magnetic insulators of 3d metals, HSE06 missed the measured gap, mostly an edge of absorption, by 0.7 eV on average, and was usually too wide."}, "notes": ["The least direct gap is taken within one spin.", "HSE06's band edges were sought on its k-mesh, at points where the ground state's bands lie at or near their edges, and where its own levels pointed to a narrower gap. So a place that symmetry doesn't fix is usually taken from those bands, and is only rough.", "Excitations within a partly filled d shell can absorb light far below this gap.", "That is with the moments along c, and is only an estimate, since a magnet's band edges may be other states in the two methods.", "Coordinates of k are in the reciprocal axes of the conventional cell.", "The remaining notes are on the crystal's structure and ground state.", "r²SCAN+U can choose the wrong magnetic order, or give one to a crystal that really has none."], "caution": "The crystal's structure or ground state is in some doubt; see the notes after the results.", "structure": {"cell": {"a": 4.926, "b": 5.017, "c": 5.409, "alpha": 65.55, "beta": 63.81, "gamma": 62.56}, "sites": [["Tl", "1a", 0, 0, 0], ["Ni", "1h", 0.5, 0.5, 0.5], ["F", "2i", 0.1258, 0.4307, 0.7305], ["F", "2i", 0.2676, 0.8918, 0.2592], ["F", "2i", 0.4424, 0.7192, 0.7244]], "relaxed_in": "r²SCAN+U (U = 2.4 eV on Ni)", "starting_structure": "a calculated one from the Alexandria database"}, "values": {"band_gap_eV": 2.78, "gap_type": "indirect", "valence_top_at": "Γ", "conduction_bottom_at": "near k = (0.23, 0.4, 0.69)", "least_direct_gap_eV": 3.09, "least_direct_gap_at": "zone-boundary point k = (0, 0.5, 0.5)", "band_gap_with_spin_orbit_eV": 2.77, "sizes_of_the_largest_moments_within_atomic_spheres_μB": {"Ni": 0.87}}, "ground_state": {"method": "r²SCAN+U", "program": "dft", "energy_above_hull_meV_per_atom": 22, "band_gap_eV": 1.12, "band_gap_with_spin_orbit_eV": 1.11, "magnetic_order": "ferromagnetic", "kind_of_order_is_decided_in_this_method": false}, "notes_on_the_results": {"notes": ["Both edges belong to the majority spin.", "The gap with spin–orbit coupling is HSE06's, less the 0.01 eV that the coupling takes from the gap in r²SCAN+U on this structure.", "The remaining notes are on the crystal's structure and ground state.", "The magnetic order is undecided, since the lowest states are too close to rank with confidence.", "The gap depends on the order: in r²SCAN+U and on the same k-points, another state, with opposed spins and no net moment, has a gap that is 0.21 eV wider."]}, "run_times": {"this_property": ["HSE06 single point with band energies (8 atoms, 80 k-points, bands at 7 k-points, spin-polarised): 36 s on 16 vCPUs (Intel Xeon)."]}}